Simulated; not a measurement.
{"guest": "H", "face": "NiAl(110)", "about": "H on the face and between the atoms under it. That bears on whether it gathers at the face of a growing film of NiAl, or is buried in it. The face was cut from the crystal with a = 2.88 Å, with Al and Ni outermost.", "coverage": "7 H atoms in the cell, or 10.0 on each nm². One goes under the face while the others stay on their sites.", "method": "Plane-wave PAW DFT in VASP 6.6.1, with its usual datasets at 450 eV. rev-vdW-DF2 made the structures, from the proposals of the learned potential PET-MAD. RPBE, BEEF-vdW and r²SCAN+rVV10 are single points on those, with all lengths scaled to each one's own lattice. The face is an ideal one, in a small cell with no other defect, and energies are electronic unless they say otherwise. The slab is Al36Ni36, 10.3 Å thick with its lowest 24 atoms held, in a cell of 0.70 nm² by 23.7 Å. Its k-mesh is 3×3 for structures and 4×4 shifted for energies, which are extrapolated from a Gaussian smearing of 0.2 eV, and have a dipole correction. The slab's runs have no spin, and each state was tested for a magnet from one start in rev-vdW-DF2. Against rev-vdW-DF2's, lengths are +1.3% in RPBE, +0.7% in BEEF-vdW, -0.7% in r²SCAN+rVV10. A depth is measured from the surface that a ball of radius 4 Å traces as it rolls over the film's nuclei. An atom is on the face where that is negative, shallow down to 2.15 Å, and deep from there to 4.3 Å.", "search": "PET-MAD relaxed 64 layers on the lone atom's sites, and DFT 3 of them. The layer is the lowest whose atoms all stay apart and on the face. The atom that goes under is PET-MAD's most weakly bound, among those whose removal moves no other by over 0.9 Å, if there are any. PET-MAD relaxed 480 starts of that atom, on the face and under it, and found 79 minima that leave the other atoms on their sites. DFT relaxed the lowest few of each zone. A zone's state is the lowest that ended there. Any structure in which whole planes of the film had slid was set aside, even if lower, since these values are for the unfaulted film. PET-MAD then tried 96 bands between near minima, and 48 pushes of the atom. A top is the highest saddle that DFT converged on the lowest route that was found between two states, and was followed down on both sides. A route may begin at any site on the face whose depth is less than −0.8 Å, since moves along the face are taken to be easier. A lower state or route may exist, and a hop this near the face needn't have the bulk's barrier.", "known_errors": ["Our check against measurements, mostly quoted ones, had only lone atoms in pure metals, with no halogen and only two on a lattice site. It added the interstitials' zero-point energies. For the deepest H's energy against the enthalpy of solution in the bulk, in 14 cases (H), rev-vdW-DF2 was off by a mean 0.11 eV (24% of their mean size), and by 21% in the changes between them, which met our mark. The first figure is 42% in RPBE, 52% in BEEF-vdW and 23% in r²SCAN+rVV10. For the face's state against the deepest, beside the enthalpy of segregation, in 15 cases (C, S, Si and H), rev-vdW-DF2 was off by a mean 0.29 eV (23% of their mean size), and by 56% in the changes between them, which missed our mark. The first figure is 25% in RPBE, 25% in BEEF-vdW and 30% in r²SCAN+rVV10. Those on a lattice site were off by 0.70 eV (50%) and 0.75 eV (79%), against measurements that we had marked beforehand as weak.", "For the barriers against measured ones, most of which are of diffusion in the bulk and were set beside the inner hop's, in 15 cases (C, H, N and O), rev-vdW-DF2 was off by a mean 0.24 eV (18% of their mean size), and by 34% in the changes between them, which missed our mark. The first figure is 17% in RPBE, 19% in BEEF-vdW and 19% in r²SCAN+rVV10.", "In random samples, the differences between a case's states and tops moved by a mean 0.01 eV (1% of their mean size) and at most 0.10 eV, in 174 cases, with two more k-points each way in rev-vdW-DF2. Lone atoms' formation energies then moved by a mean 0.01 eV (1% of their mean size) and at most 0.14 eV, in 171 cases. The Bader charges' grid wasn't tested.", "Our DFT code, a second code with its own datasets, differed on the energies between states and tops by a mean 0.02 eV (1% of their mean size) and at most 0.14 eV, in 122 cases, and in r²SCAN+rVV10 by a mean 0.02 eV (1% of their mean size) and at most 0.15 eV, in 122 cases. It didn't repeat the formation energies.", "On lattice sites, a larger slab moved those differences in rev-vdW-DF2 by a mean 0.11 eV (13% of their mean size) and at most 0.53 eV, in 18 cases, and the formation energies by a mean 0.09 eV (5% of their mean size) and at most 0.59 eV, in 20 cases.", "Between the atoms, a larger slab moved those differences in rev-vdW-DF2 by a mean 0.08 eV (4% of their mean size) and at most 0.37 eV, in 9 cases, and the formation energies by a mean 0.05 eV (4% of their mean size) and at most 0.20 eV, in 9 cases.", "With three times the starts, on the same potential, 1 of 119 states and 1 of 15 tops were new or over 0.05 eV lower."], "states": {"on the face": {"mean_formation_energy_eV": {"from": "½ H2, in the gas", "rev-vdW-DF2": -0.25, "RPBE": -0.12, "BEEF-vdW": -0.08, "r²SCAN+rVV10": -0.36, "range": "0.28 eV, 138% of their mean size", "signs": "agree"}, "in_rev-vdW-DF2": {"depth_Å": -1.35, "height_over_the_clean_face's_outermost_atoms_Å": 1.13, "nearest_neighbours_Å": {"Ni": [1.6], "Al": [1.99, 2.0]}, "nearest_other_guest_Å": 2.39, "bader_charge_e": -0.55, "largest_move_of_a_film_atom_Å": 0.41, "strain_energy_of_the_film_without_its_guests_on_the_structures_mesh_eV": 0.82, "wavenumbers_cm-1": "555 754 1430", "it_and_its_neighbours_Å": "H 0.00 0.00 1.13; Ni 1.23 0.43 0.20; Al -1.12 1.11 -0.08; Al -0.17 -1.58 -0.08; H 1.25 2.03 0.90; H -2.80 0.50 0.78; H 2.24 -0.81 0.89; H -4.23 3.08 0.82; H -0.41 4.43 0.85; H -1.87 -2.17 0.78"}}, "shallow": {"energy_over_that_on_the_face_eV": {"rev-vdW-DF2": 0.57, "RPBE": 0.61, "BEEF-vdW": 0.69, "r²SCAN+rVV10": 0.63, "range": "0.12 eV, 19% of their mean size", "signs": "agree"}, "in_rev-vdW-DF2": {"depth_Å": 1.99, "height_over_the_clean_face's_outermost_atoms_Å": -2.1, "nearest_neighbours_Å": {"Ni": [1.6, 1.6]}, "nearest_other_guest_Å": 3.76, "bader_charge_e": -0.61, "largest_move_of_a_film_atom_Å": 0.21, "strain_energy_of_the_film_without_its_guests_on_the_structures_mesh_eV": 0.72, "wavenumbers_cm-1": "650 667 1632", "it_and_its_neighbours_Å": "H 0.00 0.00 -2.10; Ni 0.54 -1.51 -2.04; Ni -0.53 1.51 -2.02; H -3.14 1.93 0.85; H 2.23 0.79 0.83; H -2.22 -0.78 0.83; H 0.76 3.31 0.85; H -1.21 -3.48 0.83; H 3.15 -1.94 0.84"}}, "deep": {"energy_over_that_on_the_face_eV": {"rev-vdW-DF2": 0.62, "RPBE": 0.64, "BEEF-vdW": 0.73, "r²SCAN+rVV10": 0.66, "range": "0.11 eV, 17% of their mean size", "signs": "agree"}, "in_rev-vdW-DF2": {"depth_Å": 2.8, "height_over_the_clean_face's_outermost_atoms_Å": -3.13, "nearest_neighbours_Å": {"Ni": [1.6, 1.61]}, "nearest_other_guest_Å": 4.29, "bader_charge_e": -0.6, "largest_move_of_a_film_atom_Å": 0.2, "strain_energy_of_the_film_without_its_guests_on_the_structures_mesh_eV": 0.74, "wavenumbers_cm-1": "643 650 1587", "it_and_its_neighbours_Å": "H 0.00 0.00 -3.13; Ni -1.04 -0.37 -4.29; Ni 1.03 0.36 -1.96; H 1.21 5.00 0.85; H -2.68 3.63 0.88; H 2.68 2.48 0.86; H -0.71 -1.78 0.84; H 3.15 -0.42 0.85; H -1.20 1.10 0.84"}}}, "barriers": {"rates": "By transition-state theory for one atom, at kT/h over the highest in free energy of the top and the two states, with no tunnelling or count of equivalent paths. Only that atom vibrates, harmonically and as in rev-vdW-DF2, with modes under 50 cm⁻¹ raised to that. At a top it has the two modes across its own motion.", "°C": [200, 300, 400], "from the face to the shallow state": {"route": "PET-MAD's route has 3 saddles, of which DFT tried the highest 3. DFT tried the tops of 2 routes.", "inward": {"barrier_eV": {"rev-vdW-DF2": 1.02, "RPBE": 1.05, "BEEF-vdW": 1.1, "r²SCAN+rVV10": 1.13, "range": "0.11 eV, 10% of their mean size"}, "rev-vdW-DF2_zero_point_change_to_the_top_eV": 0.0, "rev-vdW-DF2_prefactor_at_300_°C_per_s": "7.9e+12", "log10_rate_constant_per_s": {"rev-vdW-DF2": [2.0, 3.9, 5.2], "RPBE": [1.7, 3.7, 5.1], "BEEF-vdW": [1.1, 3.2, 4.7], "r²SCAN+rVV10": [0.9, 3.0, 4.5], "range": [1.1, 0.9, 0.7]}}, "outward": {"barrier_eV": {"rev-vdW-DF2": 0.45, "RPBE": 0.44, "BEEF-vdW": 0.41, "r²SCAN+rVV10": 0.5, "range": "0.09 eV, 20% of their mean size"}, "rev-vdW-DF2_zero_point_change_to_the_top_eV": -0.01, "rev-vdW-DF2_prefactor_at_300_°C_per_s": "8.2e+12", "log10_rate_constant_per_s": {"rev-vdW-DF2": [8.2, 9.0, 9.6], "RPBE": [8.3, 9.2, 9.7], "BEEF-vdW": [8.6, 9.4, 9.9], "r²SCAN+rVV10": [7.7, 8.6, 9.3], "range": [0.9, 0.8, 0.6]}}, "top_in_rev-vdW-DF2": {"depth_Å": 1.06, "height_over_the_clean_face's_outermost_atoms_Å": -1.22, "nearest_neighbours_Å": {"Ni": [1.58, 1.91, 2.0], "Al": [1.78, 1.84]}, "nearest_other_guest_Å": 2.56, "bader_charge_e": -0.6, "largest_move_of_a_film_atom_Å": 0.36, "strain_energy_of_the_film_without_its_guests_on_the_structures_mesh_eV": 0.94, "wavenumbers_cm-1": "1303 1430", "it_and_its_neighbours_Å": "H 0.00 0.00 -1.22; Ni 1.13 -0.75 -2.03; Al -1.43 -0.09 -2.28; Al 0.74 0.68 0.32; Ni -0.75 -1.36 -0.11; Ni 0.16 1.85 -1.96; H -2.49 2.56 0.82; H 2.97 1.44 0.87; H -1.55 -0.15 0.82; H 1.95 4.12 0.85; H -0.54 -2.84 0.79; H 3.85 -1.33 0.84"}, "minima_on_its_two_sides_in_rev-vdW-DF2": {"outer": {"is": "shallow", "depth_Å": 0.91, "eV_against_the_top_on_the_structures_mesh": -0.35}, "inner": {"is": "shallow", "depth_Å": 2.0, "eV_against_the_top_on_the_structures_mesh": -0.45}}}, "from the shallow state to the deep state": "Unknown, which doesn't show that it's high. The search with the potential found no route."}, "run_times": ["rev-vdW-DF2 single points on a crystal at several volumes in VASP (2 atoms): 381 s on 16 vCPUs (AMD EPYC).", "RPBE single points on a crystal at several volumes in VASP (2 atoms): 28 s on 16 vCPUs (AMD EPYC).", "BEEF-vdW single points on a crystal at several volumes in VASP (2 atoms): 385 s on 16 vCPUs (AMD EPYC).", "r²SCAN+rVV10 single points on a crystal at several volumes in VASP (2 atoms): 86 s on 16 vCPUs (AMD EPYC).", "a search with the learned potential PET-MAD, 8 runs (72 to 79 atoms): 20 to 2,649 s each on 16 vCPUs (AMD EPYC, Intel Xeon).", "rev-vdW-DF2 relaxation of a slab in VASP, with the learned potential PET-MAD choosing the steps, 19 runs (72 to 79 atoms): 523 to 1,234 s each on 16 vCPUs (AMD EPYC, Intel Xeon).", "rev-vdW-DF2 single point on a slab in VASP, with Bader's charges by critic2, 11 runs (72 to 79 atoms): 408 to 981 s each on 16 vCPUs (AMD EPYC, Intel Xeon).", "RPBE, BEEF-vdW and r²SCAN+rVV10 single points on a slab in VASP, 4 runs (72 to 79 atoms): 2,058 to 2,921 s each on 16 vCPUs (AMD EPYC).", "rev-vdW-DF2 test for spin in VASP (72 atoms): 1,270 s on 16 vCPUs (AMD EPYC).", "rev-vdW-DF2 test for spin, force constants of a guest, and single point without it in VASP, 5 runs (79 atoms): 1,775 to 12,380 s each on 16 vCPUs (AMD EPYC).", "RPBE, BEEF-vdW and r²SCAN+rVV10 single points on a slab in VASP (79 atoms): 3,097 s on 32 vCPUs (AMD EPYC).", "rev-vdW-DF2 search for a saddle in VASP, with the learned potential PET-MAD choosing the steps, 4 runs (79 atoms): 887 to 1,766 s each on 16 vCPUs (AMD EPYC, Intel Xeon).", "rev-vdW-DF2 relaxations from a saddle's two sides in VASP, with the learned potential PET-MAD choosing the steps (79 atoms): 3,168 s on 16 vCPUs (AMD EPYC).", "rev-vdW-DF2 relaxation of a molecule, and its single points in four functionals, in VASP (2 atoms): 132 s on 16 vCPUs (AMD EPYC)."]}